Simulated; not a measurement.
{"series": "On fluorides and fluorinated surfaces, Al(NMe₂)₃ hands one NMe₂ to a metal atom, and leaves with one of the surface's halogen atoms", "what_changes": "the surface", "about": "These values are gathered from the members' own records, and the series may have further members that aren't given here. A pair of members is compared in the methods that have both. The methods disagree on it if two put it in opposite orders, each by more than any stated margin, and it's otherwise too close to tell if one is within that margin. Signs are counted likewise. A percentage is null where the mean size is within the margin. Agreement between methods doesn't show that they're right.", "quantities": [{"quantity": "the barrier from the lowest earlier minimum on the surface to the saddle, in eV", "methods_and_checks": ["A model of a step in thermal atomic layer etching. Materials and reagents are varied systematically, so this pair needn't be a known or workable etch. A star marks what is bound to the surface. Each gas is the one written molecule, though some would condense or form dimers, as those of Al and Ga do strongly. Plane-wave PAW DFT on slabs in the DFT code, with no zero-point terms. A learned potential proposed the structures, r²SCAN+rVV10 converged them, and any other method is a single point on those. This sort missed our check against the temperatures at which chlorosilanes begin to exchange Cl for F on fluoride powders, which tests only an order. Over 14 cases, the path's highest point over the free reagent in r²SCAN+rVV10 put 16 of 22 like pairs (73%) in the measured order, where the mark was 75% and chance gives 50%. No other reagent or sort of surface was tested. Si(CH₃)₄, which doesn't react, lay above SiCl₄ on 5 of the 5 fluorides that have both values, where the mark was 5 of 6. No single step's measured barrier was found. RPBE has no dispersion term, so can put a state that dispersion binds, as it does a large adsorbed molecule, far too high. The methods' agreement is therefore also counted without it. A search with twice the effort and another seed led DFT to a highest saddle or a product over 0.1 eV lower in 8 of 28 repeated cases (by up to 1.19 eV), and to another sort of outcome in 3. On bare oxides alone, it found a lower one in 4 of 7. "], "members": [{"member": "LaF₃(0001)", "note": "F* + Al(NMe₂)₃ → NMe₂* + AlF(NMe₂)₂. NMe₂ is dimethylamide. Al goes to a bridging F of the same La atom. The path rises with no saddle."}, {"member": "LiF(100)", "note": "F* + Al(NMe₂)₃ → NMe₂* + AlF(NMe₂)₂. NMe₂ is dimethylamide. Al goes to a bridging F of the same Li atom. The path also pulls the metal atom from its site. The Al–F bond is already made at the path's start, and its forming may have a barrier. In r²SCAN+rVV10 this path's own products lie 1.7 eV above the saddle. A second try's path, which wasn't taken, has its top 0.1 eV lower in r²SCAN+rVV10, so there may be an easier way. Its own record lists a doubt. Its saddle is very loose, or another motion's.", "r²SCAN+rVV10": 2.54, "HSE06-D3(BJ)": 2.49, "rev-vdW-DF2": 2.4, "RPBE": 2.17, "ωB97M-V": 2.58}, {"member": "fluorinated wurtzite ZnO(10-10), with 11.9 F per nm²", "note": "F* + Al(NMe₂)₃ → NMe₂* + AlF(NMe₂)₂. NMe₂ is dimethylamide. Al goes to a bridging F that isn't bonded to that Zn atom. In r²SCAN+rVV10 this path's own products lie 0.6 eV above the saddle. In r²SCAN+rVV10 another proposed path, which the kept run didn't follow, has a saddle 0.5 eV lower. It's on the prepared surface, which can rebuild to a lower form. The gap all but closes on the way. HSE06-D3(BJ) is less sure here. Its own record lists a doubt.", "r²SCAN+rVV10": 0.86, "HSE06-D3(BJ)": 1.03, "rev-vdW-DF2": 0.86, "RPBE": 1.14}, {"member": "α-AlF₃(01-12) with one added AlF₃ unit", "note": "F* + Al(NMe₂)₃ → NMe₂* + AlF(NMe₂)₂. NMe₂ is dimethylamide. Al goes to a terminal F of the same Al atom. DFT also followed a path whose top lies 0.76 eV lower. The path rises with no saddle."}], "agreement": {"margin": 0.03, "all methods but RPBE": {"on_each_member's_sign": {"agree": 2, "disagree": 0}, "on_each_pair's_order": {"agree": 1, "disagree": 0}}, "all methods": {"on_each_member's_sign": {"agree": 2, "disagree": 0}, "on_each_pair's_order": {"agree": 1, "disagree": 0}}, "HSE06-D3(BJ) against r²SCAN+rVV10": {"on_each_member's_sign": {"agree": 2, "disagree": 0}, "on_each_pair's_order": {"agree": 1, "disagree": 0}, "mean_difference": 0.06, "mean_absolute_difference_as_percent_of_the_mean_size": 6.5, "mean_absolute_difference_in_changes_between_members_as_percent_of_their_mean_size": 13.1}, "rev-vdW-DF2 against r²SCAN+rVV10": {"on_each_member's_sign": {"agree": 2, "disagree": 0}, "on_each_pair's_order": {"agree": 1, "disagree": 0}, "mean_difference": -0.07, "mean_absolute_difference_as_percent_of_the_mean_size": 4.1, "mean_absolute_difference_in_changes_between_members_as_percent_of_their_mean_size": 8.3}, "RPBE against r²SCAN+rVV10": {"on_each_member's_sign": {"agree": 2, "disagree": 0}, "on_each_pair's_order": {"agree": 1, "disagree": 0}, "mean_difference": -0.045, "mean_absolute_difference_as_percent_of_the_mean_size": 19.1, "mean_absolute_difference_in_changes_between_members_as_percent_of_their_mean_size": 38.7}}}, {"quantity": "the saddle's energy from the gas, in eV", "methods_and_checks": ["A model of a step in thermal atomic layer etching. Materials and reagents are varied systematically, so this pair needn't be a known or workable etch. A star marks what is bound to the surface. Each gas is the one written molecule, though some would condense or form dimers, as those of Al and Ga do strongly. Plane-wave PAW DFT on slabs in the DFT code, with no zero-point terms. A learned potential proposed the structures, r²SCAN+rVV10 converged them, and any other method is a single point on those. This sort missed our check against the temperatures at which chlorosilanes begin to exchange Cl for F on fluoride powders, which tests only an order. Over 14 cases, the path's highest point over the free reagent in r²SCAN+rVV10 put 16 of 22 like pairs (73%) in the measured order, where the mark was 75% and chance gives 50%. No other reagent or sort of surface was tested. Si(CH₃)₄, which doesn't react, lay above SiCl₄ on 5 of the 5 fluorides that have both values, where the mark was 5 of 6. No single step's measured barrier was found. RPBE has no dispersion term, so can put a state that dispersion binds, as it does a large adsorbed molecule, far too high. The methods' agreement is therefore also counted without it. A search with twice the effort and another seed led DFT to a highest saddle or a product over 0.1 eV lower in 8 of 28 repeated cases (by up to 1.19 eV), and to another sort of outcome in 3. On bare oxides alone, it found a lower one in 4 of 7. "], "members": [{"member": "LaF₃(0001)", "note": "F* + Al(NMe₂)₃ → NMe₂* + AlF(NMe₂)₂. NMe₂ is dimethylamide. Al goes to a bridging F of the same La atom. The path rises with no saddle."}, {"member": "LiF(100)", "note": "F* + Al(NMe₂)₃ → NMe₂* + AlF(NMe₂)₂. NMe₂ is dimethylamide. Al goes to a bridging F of the same Li atom. The path also pulls the metal atom from its site. The Al–F bond is already made at the path's start, and its forming may have a barrier. In r²SCAN+rVV10 this path's own products lie 1.7 eV above the saddle. A second try's path, which wasn't taken, has its top 0.1 eV lower in r²SCAN+rVV10, so there may be an easier way. Its own record lists a doubt. Its saddle is very loose, or another motion's.", "r²SCAN+rVV10": 1.09, "HSE06-D3(BJ)": 0.7, "rev-vdW-DF2": 1.26, "RPBE": 2.37, "ωB97M-V": 1.16}, {"member": "fluorinated wurtzite ZnO(10-10), with 11.9 F per nm²", "note": "F* + Al(NMe₂)₃ → NMe₂* + AlF(NMe₂)₂. NMe₂ is dimethylamide. Al goes to a bridging F that isn't bonded to that Zn atom. In r²SCAN+rVV10 this path's own products lie 0.6 eV above the saddle. In r²SCAN+rVV10 another proposed path, which the kept run didn't follow, has a saddle 0.5 eV lower. It's on the prepared surface, which can rebuild to a lower form. The gap all but closes on the way. HSE06-D3(BJ) is less sure here. Its own record lists a doubt.", "r²SCAN+rVV10": -1.68, "HSE06-D3(BJ)": -1.12, "rev-vdW-DF2": -1.5, "RPBE": 0.29}, {"member": "α-AlF₃(01-12) with one added AlF₃ unit", "note": "F* + Al(NMe₂)₃ → NMe₂* + AlF(NMe₂)₂. NMe₂ is dimethylamide. Al goes to a terminal F of the same Al atom. DFT also followed a path whose top lies 0.76 eV lower. The path rises with no saddle."}], "agreement": {"margin": 0.03, "all methods but RPBE": {"on_each_member's_sign": {"agree": 2, "disagree": 0}, "on_each_pair's_order": {"agree": 1, "disagree": 0}}, "all methods": {"on_each_member's_sign": {"agree": 1, "disagree": 1}, "on_each_pair's_order": {"agree": 1, "disagree": 0}}, "HSE06-D3(BJ) against r²SCAN+rVV10": {"on_each_member's_sign": {"agree": 2, "disagree": 0}, "on_each_pair's_order": {"agree": 1, "disagree": 0}, "mean_difference": 0.085, "mean_absolute_difference_as_percent_of_the_mean_size": 34.3, "mean_absolute_difference_in_changes_between_members_as_percent_of_their_mean_size": 34.3}, "rev-vdW-DF2 against r²SCAN+rVV10": {"on_each_member's_sign": {"agree": 2, "disagree": 0}, "on_each_pair's_order": {"agree": 1, "disagree": 0}, "mean_difference": 0.175, "mean_absolute_difference_as_percent_of_the_mean_size": 12.6, "mean_absolute_difference_in_changes_between_members_as_percent_of_their_mean_size": 0.4}, "RPBE against r²SCAN+rVV10": {"on_each_member's_sign": {"agree": 1, "disagree": 1}, "on_each_pair's_order": {"agree": 1, "disagree": 0}, "mean_difference": 1.62, "mean_absolute_difference_as_percent_of_the_mean_size": 117.3, "mean_absolute_difference_in_changes_between_members_as_percent_of_their_mean_size": 24.9}}}, {"quantity": "the adsorption energy, in eV", "methods_and_checks": ["A model of a step in thermal atomic layer etching. Materials and reagents are varied systematically, so this pair needn't be a known or workable etch. A star marks what is bound to the surface. Each gas is the one written molecule, though some would condense or form dimers, as those of Al and Ga do strongly. Plane-wave PAW DFT on slabs in the DFT code, with no zero-point terms. A learned potential proposed the structures, r²SCAN+rVV10 converged them, and any other method is a single point on those. This sort missed our check against the temperatures at which chlorosilanes begin to exchange Cl for F on fluoride powders, which tests only an order. Over 14 cases, the path's highest point over the free reagent in r²SCAN+rVV10 put 16 of 22 like pairs (73%) in the measured order, where the mark was 75% and chance gives 50%. No other reagent or sort of surface was tested. Si(CH₃)₄, which doesn't react, lay above SiCl₄ on 5 of the 5 fluorides that have both values, where the mark was 5 of 6. No single step's measured barrier was found. RPBE has no dispersion term, so can put a state that dispersion binds, as it does a large adsorbed molecule, far too high. The methods' agreement is therefore also counted without it. A search with twice the effort and another seed led DFT to a highest saddle or a product over 0.1 eV lower in 8 of 28 repeated cases (by up to 1.19 eV), and to another sort of outcome in 3. On bare oxides alone, it found a lower one in 4 of 7. "], "members": [{"member": "LaF₃(0001)", "note": "F* + Al(NMe₂)₃ → NMe₂* + AlF(NMe₂)₂. NMe₂ is dimethylamide. The gas is bound as an adduct, by its Al to the surface's F. Its own record lists a doubt.", "r²SCAN+rVV10": -2.19, "HSE06-D3(BJ)": -2.28, "rev-vdW-DF2": -1.79, "RPBE": 0.03, "ωB97M-V": -2.22}, {"member": "LiF(100)", "note": "F* + Al(NMe₂)₃ → NMe₂* + AlF(NMe₂)₂. NMe₂ is dimethylamide. The gas is bound as an adduct, by its Al to the surface's F. Its own record lists a doubt.", "r²SCAN+rVV10": -1.45, "HSE06-D3(BJ)": -1.79, "rev-vdW-DF2": -1.14, "RPBE": 0.2, "ωB97M-V": -1.42}, {"member": "fluorinated wurtzite ZnO(10-10), with 11.9 F per nm²", "note": "F* + Al(NMe₂)₃ → NMe₂* + AlF(NMe₂)₂. NMe₂ is dimethylamide. The gas is bound as an adduct, by its Al to the surface's F. It's on the prepared surface, which can rebuild to a lower form. The gap all but closes on the way. HSE06-D3(BJ) is less sure here. Its own record lists a doubt.", "r²SCAN+rVV10": -2.54, "HSE06-D3(BJ)": -2.15, "rev-vdW-DF2": -2.36, "RPBE": -0.85}, {"member": "α-AlF₃(01-12) with one added AlF₃ unit", "note": "F* + Al(NMe₂)₃ → NMe₂* + AlF(NMe₂)₂. NMe₂ is dimethylamide. The gas is bound as an adduct, by its Al to the surface's F. Its own record lists a doubt.", "r²SCAN+rVV10": -3.02, "HSE06-D3(BJ)": -2.76, "rev-vdW-DF2": -2.47, "RPBE": -0.44, "ωB97M-V": -2.94}], "agreement": {"margin": 0.03, "all methods but RPBE": {"on_each_member's_sign": {"agree": 4, "disagree": 0}, "on_each_pair's_order": {"agree": 5, "disagree": 1}}, "all methods": {"on_each_member's_sign": {"agree": 2, "disagree": 1, "too_close_to_tell": 1}, "on_each_pair's_order": {"agree": 4, "disagree": 2}}, "HSE06-D3(BJ) against r²SCAN+rVV10": {"on_each_member's_sign": {"agree": 4, "disagree": 0}, "on_each_pair's_order": {"agree": 5, "disagree": 1}, "mean_difference": 0.055, "mean_absolute_difference_as_percent_of_the_mean_size": 11.7, "mean_absolute_difference_in_changes_between_members_as_percent_of_their_mean_size": 50.2}, "rev-vdW-DF2 against r²SCAN+rVV10": {"on_each_member's_sign": {"agree": 4, "disagree": 0}, "on_each_pair's_order": {"agree": 6, "disagree": 0}, "mean_difference": 0.36, "mean_absolute_difference_as_percent_of_the_mean_size": 15.7, "mean_absolute_difference_in_changes_between_members_as_percent_of_their_mean_size": 23.7}, "ωB97M-V against r²SCAN+rVV10": {"on_each_member's_sign": {"agree": 3, "disagree": 0}, "on_each_pair's_order": {"agree": 3, "disagree": 0}, "mean_difference": 0.0267, "mean_absolute_difference_as_percent_of_the_mean_size": 2.1, "mean_absolute_difference_in_changes_between_members_as_percent_of_their_mean_size": 7.0}, "RPBE against r²SCAN+rVV10": {"on_each_member's_sign": {"agree": 2, "disagree": 1, "too_close_to_tell": 1}, "on_each_pair's_order": {"agree": 5, "disagree": 1}, "mean_difference": 2.04, "mean_absolute_difference_as_percent_of_the_mean_size": 88.5, "mean_absolute_difference_in_changes_between_members_as_percent_of_their_mean_size": 65.6}}}, {"quantity": "the reaction energy, in eV", "methods_and_checks": ["A model of a step in thermal atomic layer etching. Materials and reagents are varied systematically, so this pair needn't be a known or workable etch. A star marks what is bound to the surface. Each gas is the one written molecule, though some would condense or form dimers, as those of Al and Ga do strongly. Plane-wave PAW DFT on slabs in the DFT code, with no zero-point terms. A learned potential proposed the structures, r²SCAN+rVV10 converged them, and any other method is a single point on those. This sort missed our check against the temperatures at which chlorosilanes begin to exchange Cl for F on fluoride powders, which tests only an order. Over 14 cases, the path's highest point over the free reagent in r²SCAN+rVV10 put 16 of 22 like pairs (73%) in the measured order, where the mark was 75% and chance gives 50%. No other reagent or sort of surface was tested. Si(CH₃)₄, which doesn't react, lay above SiCl₄ on 5 of the 5 fluorides that have both values, where the mark was 5 of 6. No single step's measured barrier was found. RPBE has no dispersion term, so can put a state that dispersion binds, as it does a large adsorbed molecule, far too high. The methods' agreement is therefore also counted without it. A search with twice the effort and another seed led DFT to a highest saddle or a product over 0.1 eV lower in 8 of 28 repeated cases (by up to 1.19 eV), and to another sort of outcome in 3. On bare oxides alone, it found a lower one in 4 of 7. "], "members": [{"member": "LaF₃(0001)", "note": "F* + Al(NMe₂)₃ → NMe₂* + AlF(NMe₂)₂. NMe₂ is dimethylamide. Its own record lists a doubt.", "r²SCAN+rVV10": 0.64, "HSE06-D3(BJ)": 0.59, "rev-vdW-DF2": 0.65, "RPBE": 1.09, "ωB97M-V": 0.65}, {"member": "LiF(100)", "note": "F* + Al(NMe₂)₃ → NMe₂* + AlF(NMe₂)₂. NMe₂ is dimethylamide. The surface after is in the lowest form that was found with the ligand on that atom, and not the path's own. Its own record lists a doubt.", "r²SCAN+rVV10": 1.82, "rev-vdW-DF2": 1.79, "RPBE": 1.87, "HSE06-D3(BJ)": 1.68, "ωB97M-V": 1.81}, {"member": "fluorinated wurtzite ZnO(10-10), with 11.9 F per nm²", "note": "F* + Al(NMe₂)₃ → NMe₂* + AlF(NMe₂)₂. NMe₂ is dimethylamide. It's on the prepared surface, which can rebuild to a lower form. The gap all but closes on the way. The surface after is in the lowest form that was found with the ligand on that atom, and not the path's own. In that form, 1 of the surface's own O has changed site. That state's energy includes this, on which the methods can differ much. r²SCAN+rVV10 chose that product, and in RPBE the path's own is lower. Its own record lists a doubt.", "r²SCAN+rVV10": -1.22, "rev-vdW-DF2": -1.12, "RPBE": -0.46, "HSE06-D3(BJ)": -1.05, "ωB97M-V": -1.24}, {"member": "α-AlF₃(01-12) with one added AlF₃ unit", "note": "F* + Al(NMe₂)₃ → NMe₂* + AlF(NMe₂)₂. NMe₂ is dimethylamide. The surface after is in the lowest form that was found with the ligand on that atom, and not the path's own. Its own record lists a doubt.", "r²SCAN+rVV10": -0.8, "rev-vdW-DF2": -0.79, "RPBE": -0.35, "HSE06-D3(BJ)": -0.78, "ωB97M-V": -0.85}], "agreement": {"margin": 0.03, "all methods but RPBE": {"on_each_member's_sign": {"agree": 4, "disagree": 0}, "on_each_pair's_order": {"agree": 6, "disagree": 0}}, "all methods": {"on_each_member's_sign": {"agree": 4, "disagree": 0}, "on_each_pair's_order": {"agree": 6, "disagree": 0}}, "HSE06-D3(BJ) against r²SCAN+rVV10": {"on_each_member's_sign": {"agree": 4, "disagree": 0}, "on_each_pair's_order": {"agree": 6, "disagree": 0}, "mean_difference": 0.0, "mean_absolute_difference_as_percent_of_the_mean_size": 8.5, "mean_absolute_difference_in_changes_between_members_as_percent_of_their_mean_size": 9.5}, "rev-vdW-DF2 against r²SCAN+rVV10": {"on_each_member's_sign": {"agree": 4, "disagree": 0}, "on_each_pair's_order": {"agree": 6, "disagree": 0}, "mean_difference": 0.0225, "mean_absolute_difference_as_percent_of_the_mean_size": 3.3, "mean_absolute_difference_in_changes_between_members_as_percent_of_their_mean_size": 3.7}, "ωB97M-V against r²SCAN+rVV10": {"on_each_member's_sign": {"agree": 4, "disagree": 0}, "on_each_pair's_order": {"agree": 6, "disagree": 0}, "mean_difference": -0.0175, "mean_absolute_difference_as_percent_of_the_mean_size": 2.0, "mean_absolute_difference_in_changes_between_members_as_percent_of_their_mean_size": 1.8}, "RPBE against r²SCAN+rVV10": {"on_each_member's_sign": {"agree": 4, "disagree": 0}, "on_each_pair's_order": {"agree": 6, "disagree": 0}, "mean_difference": 0.428, "mean_absolute_difference_as_percent_of_the_mean_size": 38.2, "mean_absolute_difference_in_changes_between_members_as_percent_of_their_mean_size": 20.2}}}]}